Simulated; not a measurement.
{"material": "amorphous In₈₅Sn₈Al₇ oxide", "nominal_atomic_percent": {"Al": 2.76, "In": 33.46, "O": 60.63, "Sn": 3.15}, "how_its_cells_were_made": "The learned potential PET-MAD-S 1.6 cooled 6 melts of about 100 atoms (starting temperature 3200 to 3700 K) at 71 to 740 K/ps, with its pressure corrected to DFT's, to 45% of their starting temperature, and then to 300 K in a few ps. VASP, in r²SCAN+rVV10 without spin, then relaxed each glass's atoms and volume at 0 K. Springs kept the hot anions from pairing. So fast a quench leaves more disorder than a real glass has, and the composition may really crystallise or unmix.", "cell": "Number 1 of 6. One cell's values scatter about the glass's.", "atoms_in_the_cell": {"Al": 3, "In": 33, "O": 60, "Sn": 3}, "structure": {"method": "A learned potential's quench, last relaxed in r²SCAN+rVV10 by our DFT code.", "cubic_cell_side_angstrom": 10.895, "positions_angstrom": {"Al": [[9.6, 3.65, 3.2], [9.93, 9.99, 7.4], [4.58, 3.39, 5.86]], "In": [[1.58, 4.2, 6.29], [4.69, 3.09, 0.43], [6.05, 8.63, 1.36], [1.23, 7.33, 8.36], [8.31, 3.49, 0.35], [3.71, 1.46, 8.65], [7.9, 4.88, 5.54], [5.4, 8.9, 4.28], [9.02, 8.43, 10.32], [2.67, 7.0, 3.47], [8.39, 6.65, 2.85], [1.13, 1.29, 6.96], [9.42, 5.44, 8.5], [4.32, 6.49, 6.67], [2.16, 3.74, 3.08], [5.57, 5.37, 2.46], [6.88, 2.1, 3.12], [0.75, 0.84, 3.17], [5.98, 0.14, 6.53], [0.18, 8.75, 2.16], [6.17, 6.26, 10.04], [2.16, 9.42, 5.99], [3.04, 6.11, 0.51], [1.1, 3.06, 10.22], [10.72, 6.81, 5.3], [1.08, 10.74, 9.89], [6.5, 0.37, 10.13], [4.02, 8.84, 9.07], [9.32, 0.51, 0.78], [7.48, 7.93, 7.47], [3.69, 1.15, 4.54], [9.06, 1.96, 6.12], [10.75, 5.81, 0.65]], "O": [[2.69, 7.32, 9.78], [4.23, 7.02, 2.04], [6.85, 6.57, 1.23], [8.01, 6.93, 9.31], [4.25, 10.23, 5.43], [4.33, 7.22, 4.77], [3.01, 8.04, 7.28], [10.14, 4.17, 10.08], [10.64, 0.44, 8.27], [8.37, 3.04, 4.44], [8.15, 1.63, 10.24], [9.48, 10.74, 5.83], [1.89, 2.83, 8.21], [6.94, 9.18, 5.86], [2.84, 3.01, 5.03], [4.57, 5.03, 10.44], [0.48, 5.78, 7.12], [7.16, 8.64, 3.16], [8.69, 3.79, 7.3], [7.67, 9.9, 0.4], [3.0, 10.12, 10.5], [3.0, 1.98, 10.62], [0.29, 2.85, 3.11], [1.36, 7.02, 1.75], [7.36, 4.46, 9.61], [1.7, 10.19, 2.13], [2.39, 10.78, 7.96], [9.53, 8.1, 4.11], [3.59, 4.65, 6.75], [0.06, 2.71, 5.96], [7.42, 1.41, 7.3], [9.25, 4.76, 1.8], [0.28, 8.77, 7.07], [10.59, 6.89, 9.68], [5.27, 0.99, 0.91], [5.62, 7.18, 8.01], [5.27, 2.64, 4.33], [1.32, 8.22, 4.47], [9.56, 7.5, 1.33], [7.04, 0.37, 4.32], [9.85, 10.53, 2.84], [5.48, 8.27, 10.38], [1.65, 0.36, 5.09], [3.83, 4.3, 2.09], [10.55, 9.68, 0.08], [9.65, 5.27, 4.24], [4.51, 1.78, 6.71], [6.83, 5.8, 4.02], [8.77, 6.52, 6.63], [8.62, 9.41, 8.38], [0.33, 1.37, 0.26], [6.11, 4.15, 6.58], [2.86, 1.56, 2.65], [6.45, 3.57, 1.58], [1.56, 4.56, 0.71], [5.52, 2.33, 9.37], [4.62, 9.77, 2.49], [5.28, 10.55, 8.54], [8.77, 2.16, 2.06], [1.63, 5.4, 4.39]], "Sn": [[3.45, 0.1, 1.34], [8.46, 9.82, 4.28], [6.91, 3.16, 8.17]]}}, "density": {"method": "The volume that VASP's r²SCAN+rVV10 gave after the learned potential's quench.", "known_error": "It was 4% from the measured density (root mean square) in 45 oxide glasses and dense films.", "g_per_cm3": 6.66}, "thermal_conductivity": {"method": "Calculated by the harmonic theory of Allen and Feldman, in r²SCAN+rVV10 without spin, by our plane-wave PAW DFT code. That relaxed the cell's atoms again at its volume, to 0.003 eV/Å, and found its force constants by perturbation theory, at 500 eV and Γ. They were interpolated to 4×4×4 wavevectors, with the long-ranged forces of the Born charges. A mode's diffusivity sums its couplings to the others by the heat flux, and we gave that sum's delta function a Gaussian's standard deviation of 1.1 meV, which is four spacings of the lower half of the modes. The modes have Bose–Einstein statistics, and the structure is frozen at every temperature. Anharmonicity, the long free paths of sound waves, any electrons' heat and a film's interfaces are left out.", "known_error": "It usually reads low, and it failed its check on films. For about 55 bulk oxide glasses at room temperature, it gave a median 0.8 of the measured value, and 0.65 to 1.1 for eight in ten. About a quarter of those were measured as diffusivities, which we multiplied by our own heat capacities. For 19 oxide and nitride films the median was 0.8 too, but that range was 0.5 to 1.6, and it predicted the changes between one laboratory's films no better than assuming none. In–Zn and In–Ga–Zn oxides read 0.45 to 0.75, and no oxide of Hf or Zr could be checked. Other temperatures are nearly unchecked, and the cold values can be much lower still, as Si₃N₄'s was at 100 K.", "at_300_k_w_per_m_k": 0.799, "along_x_y_and_z_at_300_k_w_per_m_k": [0.818, 0.818, 0.762], "by_temperature_w_per_m_k": {"100 K": 0.439, "150 K": 0.582, "200 K": 0.683, "250 K": 0.752, "300 K": 0.799, "400 K": 0.856, "500 K": 0.887, "600 K": 0.905}}, "dielectric_response": {"method": "Perturbation theory in r²SCAN+rVV10 by our DFT code, on a shifted 2×2×2 mesh, with the ions' part from the harmonic modes at Γ. One soft mode can dominate that part in a cell.", "known_error": "These weren't themselves checked against measurements. In 356 oxide cells both constants were a median 2% above those of a method in VASP, whose static constant erred by about 25% against measured oxides. That one was 1.6 to 1.8 times too high for five of nine films with much La or Zr, and only 0.4 to 0.6 of the four highest measured constants, those of Nb₂O₅, SrTa₂O₆, LaLuO₃ and a bismuth borate.", "electronic_dielectric_constant": 4.33, "static_dielectric_constant": 15.6, "mean_born_charges_e": {"Al": 2.84, "In": 3.25, "O": -2.13, "Sn": 4.04}}, "notes_on_the_results": {"remarks": ["2 of the 6 melts showed Bragg peaks at first, and ended amorphous only when cooled again, faster."]}, "run_times": ["r²SCAN+rVV10 relaxation, perturbation theory with a field and Allen–Feldman sums in our DFT code (99 atoms): 629 s on 16 vCPUs (AMD EPYC)."]}